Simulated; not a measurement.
{"formula": "LiSm2OsO6", "space_group": "P2_1/c", "property": "band gap and magnetic moments under pressure", "method": {"name": "r²SCAN, from cells of slightly less and more volume with the shape and atoms relaxed, at 0 K", "program": "our DFT code", "known_error": "In our tests of r²SCAN on nine mostly stiff crystals without moments, the gap's dE/d ln V was on average 1.0 eV from the measured one and its dE/dP 7 meV per GPa, though a soft crystal's error per GPa can be many times that, and those tests say nothing of a magnet's slopes; none of those tests used our PAW files with 4f in the core."}, "notes": ["With 4f held in the core, the band edges are those of the other electrons, and the real crystal may have a 4f level between them.", "The slopes leave out spin–orbit coupling, which can change them.", "The remaining notes are on the crystal's structure and ground state.", "Sm is calculated as trivalent, with its 4f electrons held in the core, so their moment and levels are left out. Its PAW file is pslibrary's, regenerated with an added f projector that was set by agreement with VASP.", "Sm's empty 4f level may really lie below the conduction band, and narrow the gap.", "A non-collinear magnetic order, of which none was calculated, may be lower.", "With spin–orbit coupling a gap in r²SCAN is usually too narrow, so it needn't be nearer the real one than the gap without.", "The ground state's values with spin–orbit coupling are our DFT code's without it, plus the changes that VASP finds in r²SCAN, since our DFT code can't add it with our PAW files that hold 4f electrons in the core.", "The magnetic orders were compared without spin–orbit coupling, which is strong on Os, and can change which is lowest.", "r²SCAN can choose the wrong magnetic order, or give one to a crystal that really has none."], "caution": "The crystal's structure or ground state is in some doubt; see the notes after the results.", "values": {"gap_slope_with_pressure_meV_per_GPa": -16.3, "gap_slope_with_log_volume_eV": 2.14, "least_direct_gap_slope_with_log_volume_eV": 2.14, "log_moment_slope_with_log_volume": 0.12, "hydrostatic_bulk_modulus_GPa": 132}, "structure": {"cell": {"a": 5.367, "b": 5.762, "c": 9.295, "beta": 124.53}, "sites": [["Li", "2a", 0, 0, 0], ["Sm", "4e", 0.2301, 0.0739, 0.7487], ["Os", "2d", 0.5, 0, 0.5], ["O", "4e", 0.1505, 0.1835, 0.4499], ["O", "4e", 0.2669, 0.7097, 0.4442], ["O", "4e", 0.3598, 0.0347, 0.2552]], "relaxed_in": "r²SCAN", "starting_structure": "a calculated one from the Materials Project"}, "ground_state": {"method": "r²SCAN", "program": "our DFT code", "energy_above_hull_meV_per_atom": 0, "band_gap_eV": 1.21, "band_gap_with_spin_orbit_eV": 1.08, "magnetic_order_without_4f_moments": "antiferromagnetic"}, "notes_on_the_results": {"notes": ["With 2% less and more volume (steps of 0.02 in ln V), and the shape and atoms relaxed, in the same magnetic order, the pressure changes by +2.76 and −2.51 GPa, which is a bulk modulus of 132 GPa. Each 1% of volume changes a by 0.34%, b by 0.36% and c by 0.31%, and the angles too.", "The r²SCAN gap changes by −44 meV when squeezed and by +42 meV when stretched, so dE/d ln V is 2.14 eV and dE/dP is −16.3 meV per GPa.", "The gap stays direct, so the least direct gap has nearly the same slope.", "The integral of the spin density's size, which is 0.30 μB per atom, changes by −0.25% when squeezed and by +0.23% when stretched, so d ln m/d ln V is 0.12.", "The remaining notes are on the crystal's structure and ground state.", "The ground state's band edges weren't searched for again with spin–orbit coupling, so its gap with that may be too wide.", "Without a U, the gap in r²SCAN of a compound with moments on an open d shell can be several times too narrow."]}, "run_times": {"this_property": ["Our DFT code, r²SCAN relaxation in a fixed cell, 11 runs (40 atoms, 96 k-points, spin-polarised): from 98 s (3 steps) to 3.1 min (4 steps) on 16 vCPUs (AMD EPYC), summing to 23 min.", "Our DFT code, r²SCAN single point with band energies, 3 runs (40 atoms, 96 k-points, spin-polarised): from 59 s (bands at 44 k-points) to 68 s (bands at 55 k-points) on 16 vCPUs (AMD EPYC), summing to 3.1 min.", "Together these used 6.9 vCPU-hours."]}}